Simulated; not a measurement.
{"formula": "ZnTa2O6", "space_group": "P4_2/mnm", "property": "relaxed structure and ground state", "method": {"name": "PBE+D3", "program": "dft", "in_general": "The crystal is relaxed with density functional theory in a plane-wave PAW code, using PBE+D3, with spin. That is PBE, a GGA functional, with the D3(BJ) correction for dispersion forces. DFT starts from a learned potential's guess (PET-MAD or PET-OMat) where that lies near the starting structure, and from the starting structure too where the guess goes far. A few collinear magnetic orders are tried wherever a moment survives, and the relaxation keeps the starting symmetry unless such an order lowers it. All this is at 0 K, for perfectly ordered crystals, without zero-point energy, spin–orbit coupling or a Hubbard U.", "caveats": ["This is the trirutile form. The usual form is orthorhombic, so a measurement may be of that."]}, "structure": {"cell": {"a": 4.765, "c": 9.214}, "sites": [["Zn", "2a", 0, 0, 0], ["Ta", "4e", 0, 0, 0.332], ["O", "4f", 0.3109, 0.3109, 0], ["O", "8j", 0.2952, 0.2952, 0.3227]], "relaxed_in": "PBE+D3", "starting_structure": "a calculated one from the Materials Cloud three-dimensional crystals database, as copied in the data set Massive Atomic Diversity", "before_relaxation": {"space_group": "P4_2/mnm", "cell": {"a": 4.741, "c": 9.156}, "sites": [["Zn", "2a", 0, 0, 0], ["Ta", "4e", 0, 0, 0.332], ["O", "4f", 0.3104, 0.3104, 0], ["O", "8j", 0.2954, 0.2954, 0.3232]]}}, "values": {"volume_Å3_per_atom": 11.62, "density_g_per_cm3": 8.31, "formation_energy_eV_per_atom": -2.538, "band_gap_eV": 2.91, "least_direct_gap_eV": 2.91, "magnetic_order": "none"}, "notes_on_the_results": {"notes": ["Relaxed ZnTa₂O₆: space group P4_2/mnm, 18 atoms in the primitive cell, 11.62 Å³ per atom, 8.31 g/cm³", "Neighbours: Zn has 6 O (2 at 2.09 and 4 at 2.14 Å) [ZnO₆ octahedron, angles 80 to 100°]. Ta has 6 O (2 at 1.98, 2 at 1.99 and 2 at 2.01 Å) [TaO₆ octahedron, angles 79 to 96°]. O1 has 2 Ta at 2.01 Å and 1 Zn at 2.09 Å. O2 has 2 Ta at 1.98 and 1.99 Å and 1 Zn at 2.14 Å. The shortest Zn–Ta distance is 3.06 Å and Ta–Ta 3.10 Å.", "Formation energy: −2.538 eV per atom, from hcp Zn (space group P6_3/mmc), bcc Ta (space group Im-3m) and O₂ molecules.", "Magnetism: no moments survive from a start with parallel spins.", "Band gap (PBE+D3): 2.91 eV, direct, at Γ."]}, "run_times": {"this_calculation": ["PBE+D3 single point, 2 runs (18 atoms): 9 s (75 k-points, spin-polarised) and 11 s (192 k-points) on 4 vCPUs (Intel Xeon).", "PBE+D3 relaxation (18 atoms, 75 k-points, 6 steps): 11 s on 4 vCPUs (Intel Xeon).", "PBE+D3 single point with band energies, 2 runs (18 atoms, 75 k-points): 9 s (bands at 3 k-points) and 16 s (bands at 58 k-points) on 4 vCPUs (Intel Xeon).", "s-dftd3, D3 dispersion energies at several volumes (18 atoms): 1 s on 4 vCPUs (AMD EPYC).", "Together these used 3.8 vCPU-minutes."]}}